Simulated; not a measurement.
{"formula": "KSrCrBr6", "space_group": "P-31c", "property": "magnetic ground state among collinear orders", "method": {"name": "r²SCAN+U+rVV10 (U = 1 eV on Cr)", "program": "dft", "known_error": "On oxides and halides with a U in our tests, it told rightly whether a magnet has a net moment or is an antiferromagnet in 158 of 184, missed measured ordered moments by 0.3 μB on average, and gave an order to 10 of 11 that really have none. Its competing phases and elements may have used any of our builds. Put on one zero, their energies agreed within 0.13 meV per atom in nine of ten, but about one magnetic run in fifty ended in another state."}, "notes": ["The moments are spins alone, and a site's is that within a sphere whose radius is about 0.4 of its atom's shortest bond.", "In our tests on five chlorides and bromides, the gap in r²SCAN with a U was up to 1.5 eV too narrow."], "caution": "Some of these results are doubtful; see the notes after them.", "values": {"magnetic_order": "ferromagnetic", "kind_of_order_is_decided_in_this_method": false, "net_moment_μB_per_formula_unit": 3.0, "magnetisation_T": 0.12, "site_moments_μB": {"Cr": 2.92}, "list_of_orders": [{"order": "parallel spins", "energy_meV_per_magnetic_atom": 0}, {"order": "spins opposed in 2/3 of the Cr–Cr pairs at 7.35 Å and 1/3 at 7.72 Å", "energy_meV_per_magnetic_atom": 0.5}, {"order": "spins opposed in none of the Cr–Cr pairs at 7.35 Å and half at 7.72 Å", "energy_meV_per_magnetic_atom": 0.6}, {"order": "spins opposed in 2/3 of the Cr–Cr pairs at 7.35 Å and half at 7.72 Å", "energy_meV_per_magnetic_atom": 0.7}]}, "structure": {"cell": {"a": 7.347, "c": 12.895}, "sites": [["K", "2b", 0, 0, 0], ["Sr", "2c", "1/3", "2/3", 0.25], ["Cr", "2d", "2/3", "1/3", 0.25], ["Br", "12i", 0.0515, 0.3922, 0.6341]], "relaxed_in": "r²SCAN+U+rVV10 (U = 1 eV on Cr)", "starting_structure": "a calculated one from the Alexandria database"}, "ground_state": {"method": "r²SCAN+U+rVV10", "program": "dft", "energy_above_hull_meV_per_atom": 62}, "notes_on_the_results": {"notes": ["By their coarse meshes of k-points, the list's energies can be several meV off.", "The magnetic order is undecided, since the lowest states are too close to rank with confidence. One of them has opposed spins and no net moment, and the values are for another. The spins lie 7.3 Å or more apart and hardly couple, so they would be paramagnetic at all but the lowest temperatures.", "This is the lowest state found from seven collinear starts. The list's distances and energies, per Cr, are from rougher runs with fewer k-points, on the structure relaxed from parallel spins. With the full k-points, and relaxed only where that promised a gain, the best other state lies 0.5 meV per Cr higher. The list leaves out further states, from +0.8 up."]}}